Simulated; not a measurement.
{"formula": "MnPtSnO6", "space_group": "P4_2nm", "property": "band gap and magnetic moments under pressure", "method": {"name": "r²SCAN+U (U = 1.7 eV on Mn), from cells of slightly less and more volume with the shape and atoms relaxed, at 0 K", "program": "dft", "known_error": "In our tests of r²SCAN on nine mostly stiff crystals without moments, the gap's dE/d ln V was on average 1.0 eV from the measured one and its dE/dP 7 meV per GPa, though a soft crystal's error per GPa can be many times that, and those tests say nothing of a magnet's slopes."}, "notes": ["The slopes leave out spin–orbit coupling, which can change them.", "The remaining notes are on the crystal's structure and ground state.", "In our tests on oxides, the gap in r²SCAN with a U missed measured ones by 0.5 eV on average, and was about as often too wide as too narrow.", "r²SCAN+U can choose the wrong magnetic order, or give one to a crystal that really has none."], "values": {"gap_slope_with_pressure_meV_per_GPa": null, "gap_slope_with_log_volume_eV": null, "least_direct_gap_slope_with_log_volume_eV": null, "log_moment_slope_with_log_volume": null, "hydrostatic_bulk_modulus_GPa": null}, "structure": {"cell": {"a": 4.567, "c": 9.283}, "sites": [["Mn", "2a", 0, 0, 0], ["Pt", "2a", 0, 0, 0.3345], ["Sn", "2a", 0, 0, 0.6676], ["O", "4c", 0.1839, 0.1839, 0.1597], ["O", "4c", 0.1915, 0.1915, 0.8413], ["O", "4c", 0.202, 0.202, 0.4993]], "relaxed_in": "r²SCAN+U (U = 1.7 eV on Mn)", "starting_structure": "a calculated one from the Alexandria database"}, "ground_state": {"method": "r²SCAN+U", "program": "dft", "energy_above_hull_meV_per_atom": 44, "band_gap_eV": 0.67, "band_gap_with_spin_orbit_eV": 0.68, "magnetic_order": "antiferromagnetic"}, "notes_on_the_results": {"notes": ["Under pressure the cell's shape doesn't follow smoothly, so the numbers that follow may be far off, and don't count as results. With 2% less and more volume (steps of 0.02 in ln V), and the shape and atoms relaxed, in the same magnetic order, the pressure changes by +4.78 and −4.37 GPa, which is a bulk modulus of 229 GPa. Each 1% of volume changes a by 0.40% and c by 0.21%. The r²SCAN+U gap changes by +106 meV when squeezed and by −103 meV when stretched, so dE/d ln V is −5.22 eV and dE/dP is 22.8 meV per GPa. The least direct gap changes by +109 meV when squeezed and by −105 meV when stretched, so its dE/d ln V is −5.34 eV and its dE/dP is 23.3 meV per GPa. The integral of the spin density's size, which is 0.38 μB per atom, changes by −1.21% when squeezed and by +1.36% when stretched, so d ln m/d ln V is 0.64."]}, "run_times": {"this_property": ["r²SCAN+U relaxation in a fixed cell, 9 runs (36 atoms, 108 k-points, spin-polarised): from 94 s (4 steps) to 2.6 min (6 steps) on 16 vCPUs (AMD EPYC), summing to 19 min.", "r²SCAN+U single point with band energies, 3 runs (36 atoms, 108 k-points, bands at 50 k-points, spin-polarised): 65 to 86 s each on 16 vCPUs (AMD EPYC), summing to 3.7 min.", "Together these used 6.1 vCPU-hours."]}}